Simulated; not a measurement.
{"formula": "LiBaIrF6", "space_group": "P312", "property": "orbital make-up of the electronic states", "method": {"name": "r²SCAN, with Löwdin's projections of the states", "program": "our DFT code", "known_error": "In our tests on 61 crystals, our DFT code and VASP agreed within 0.05 eV on a centre and 1 point on a share nine times in ten, but another choice of orbitals often changes a share by 10 to 60% of itself, and typically moves a centre by 0.1 eV, or by 0.3 for an early metal's d and 0.7 for a metal's p."}, "notes": ["Our DFT code projects the states on free atoms' orbitals, made orthogonal by Löwdin's method, and our own script averages over energy, so counts and shares are approximate.", "A shell's centre is the mean energy of the middle 80% of its filled states, over all its element's atoms, and its marks are the means around their 10% and 90% points. Its count includes its share of the bonds, so a formally empty shell has one too.", "What a shell has below the lowest energy that is counted, as in the 2s bands of N, O and F, is left out, so its count can be short.", "Energies are from the valence-band top, and states are counted down to −12 eV, or −17 for Ba 5p. A shell may have gaps between its marks, so its centre is a mean and needn't be a level. Weight in a distant band can pull a mark far out, and the centre too.", "The shares of the highest filled and the lowest empty state are means over any states that are degenerate with them. Those within 0.3 eV can differ, since a flatter band nearby can outweigh that state.", "The rest of the states lies in shells that aren't named, such as most elements' outer s, or in no orbital, as between the atoms. Most metals' empty p shells aren't projected on, so their neighbours' counts and shares take in part of that weight.", "The empty d shell of Ba is projected on for the shares, and not for the counts.", "The d shell of Ba is wide enough to take in part of the neighbours' states, so its weight in the filled states can be too high.", "These states are calculated without spin–orbit coupling, which would split Ba 5p and Ir 5d.", "The remaining notes are on the crystal's structure and ground state.", "In our tests on compounds of Rh, Ir, Pd, Pt or Au with oxygen or a halogen, the gap in r²SCAN was typically 30 to 50% narrower than HSE06's, which may itself be too wide.", "With spin–orbit coupling a gap in r²SCAN is usually too narrow, so it needn't be nearer the real one than the gap without."], "values": {"filled_shells": {"Ba 5p": {"electrons_per_atom": 5.9, "centre_eV": -11.83, "lower_mark_eV": -11.9, "upper_mark_eV": -10.2}, "Ir 5d": {"electrons_per_atom": 7.0, "centre_eV": -1.75, "lower_mark_eV": -6.6, "upper_mark_eV": 0.0}, "F 2p": {"electrons_per_atom": 5.7, "centre_eV": -5.01, "lower_mark_eV": -6.6, "upper_mark_eV": -3.7}}, "shares_within_0.3_eV_of_the_valence_band_top_percent": {"Ir 5d": 78, "F 2p": 20, "the rest": 1}, "shares_within_0.3_eV_of_the_conduction_band_bottom_percent": {"Ir 5d": 67, "F 2p": 23, "Ba 5d": 3, "the rest": 6}, "shares_of_the_highest_filled_state_percent": {"Ir 5d": 76, "F 2p": 22, "the rest": 1}, "shares_of_the_lowest_empty_state_percent": {"Ir 5d": 66, "F 2p": 22, "Ba 5d": 5, "the rest": 8}}, "structure": {"cell": {"a": 5.339, "c": 5.643}, "sites": [["Li", "1a", 0, 0, 0], ["Ba", "1d", "1/3", "2/3", 0.5], ["Ir", "1e", "2/3", "1/3", 0], ["F", "6l", 0.3389, 0.0334, 0.8027]], "relaxed_in": "r²SCAN", "starting_structure": "a calculated one from the Alexandria database"}, "ground_state": {"method": "r²SCAN", "program": "our DFT code", "energy_above_hull_meV_per_atom": 72, "magnetic_order": "none"}, "notes_on_the_results": {"notes": ["The highest energy at which Ba 5p holds most of the states is −11.70 eV, and the next band begins 4.75 eV above that."]}, "run_times": {"this_property": ["Our DFT code, r²SCAN single point with density of states, 2 runs (9 atoms, 180 k-points, 1,440-point k-mesh for the density of states): 10 to 42 s each on 16 vCPUs (Intel Xeon).", "Of these, the runs added for the analysis of the shells (methods run: r²SCAN) used 11 vCPU-minutes.", "Of these, the runs added for the analysis of the band edges (methods run: r²SCAN) used 2.7 vCPU-minutes.", "A calculation may also rest on runs that weren't added for it."]}}